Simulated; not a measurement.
{"formula": "Co4In", "space_group": "I4/m", "property": "plasma frequency and Fermi velocity", "method": {"name": "r²SCAN", "program": "The DFT code and BoltzTraP2 26.3.1", "known_error": "In our tests on 28 metals, its plasma frequencies missed the measured ones by 13% in the median and were mostly too high, most of all in the magnets Fe and FeSn, at 1.7 and 2.6 times the measured."}, "notes": ["BoltzTraP2 interpolated the bands from 1155 irreducible k-points. The sums over the Fermi surface are at 300 K, without spin–orbit coupling. The plasma frequency is Drude's, unscreened. All electrons are taken to have one mean free path λ, which isn't calculated. Correlations that make electrons heavier are left out.", "These are the figures of the magnetic order that is given, and can change much with that order.", "The remaining notes are on the crystal's structure and ground state.", "r²SCAN puts the magnetic metals Cr, Fe and Co too low in energy beside many of their compounds, so one that has been made can seem unstable, most of all where that element is among its competing phases.", "r²SCAN can give a metal moments that are too large, or that the real one lacks, and can choose the wrong order."], "values": {"plasma_frequency_eV": 6.45, "rms_fermi_velocity_1e5_m_per_s": 5.35, "resistivity_times_mean_free_path_1e-16_ohm_m2": 9.07, "lowest_plasma_frequency_eV": 6.37, "highest_plasma_frequency_eV": 6.6, "resistivity_times_mean_free_path_along_best_axis_1e-16_ohm_m2": 7.45, "resistivity_times_mean_free_path_along_worst_axis_1e-16_ohm_m2": 10.2, "spin_polarisation_of_current_percent": 79}, "structure": {"cell": {"a": 5.865, "c": 3.699}, "sites": [["Co", "8h", 0.1874, 0.4105, 0], ["In", "2a", 0, 0, 0]], "relaxed_in": "r²SCAN", "starting_structure": "a calculated one from the Alexandria database"}, "ground_state": {"method": "r²SCAN", "program": "dft", "energy_above_hull_meV_per_atom": 179, "magnetic_order": "ferromagnetic"}, "notes_on_the_results": {"notes": ["The plasma frequency is 6.37 eV in the ab plane and 6.60 along c, with a root mean square of 6.45.", "The resistivity times λ is 10.2 × 10⁻¹⁶ Ω m² in the ab plane and 7.45 along c, with a harmonic mean of 9.07.", "The mean plasma frequency is 6.10 eV for the majority spin and 2.08 eV for the minority spin, which add in squares. In these sums the two spins have 0.15 and 0.55 states per eV and atom, with root-mean-square velocities of 10.9 and 1.95 × 10⁵ m/s. With one relaxation time, the current's spin polarisation is 79%, in favour of the majority spin."]}, "run_times": {"this_property": ["r²SCAN single point with band energies, 6 runs (5 atoms, 1,296 k-points, spin-polarised): from 7 s (bands at 414 k-points) to 27 s (bands at 577 k-points) on 16 vCPUs, summing to 1.8 min.", "BoltzTraP2, band interpolation and Boltzmann transport, 3 runs (5 atoms): from 18 s (12 bands, 168 irreducible k-points) to 26 s (12 bands, 1,155 irreducible k-points) on 4 vCPUs (AMD EPYC), summing to 62 s.", "Together these used 32 vCPU-minutes."]}}